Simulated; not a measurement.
{"formula": "C20H11NO2", "space_group": "C2/c", "property": "effective masses", "method": {"name": "r²SCAN+rVV10 without spin–orbit coupling or phonons, as the bare bands' conductivity masses, averaged over each edge's carriers at 300 K", "program": "The DFT code and BoltzTraP2 26.3.1", "known_error": "We have no test on crystals of molecules or on bands as narrow as its electrons', whose masses depend strongly on the functional, and whose real carriers often hop as small polarons."}, "notes": ["A carrier's mass is the harmonic mean over directions.", "The distance to the next band is the least at one k-point, among the states within 0.1 eV of the edge.", "Coordinates of k are in the reciprocal axes of the conventional cell.", "The remaining notes are on the crystal's structure and ground state.", "In a crystal of molecules, the gap in r²SCAN+rVV10 was typically 35 to 45% narrower than by G₀W₀ in our tests."], "structure": {"cell": {"a": 9.021, "b": 13.331, "c": 10.435, "beta": 90.28}, "sites": [["C", "4e", 0, 0.1322, 0.25], ["C", "4e", 0, 0.3432, 0.25], ["C", "8f", 0.0599, 0.4057, 0.8811], ["C", "8f", 0.0932, 0.4976, 0.3372], ["C", "8f", 0.1201, 0.185, 0.2984], ["C", "8f", 0.1212, 0.2895, 0.3014], ["C", "8f", 0.1505, 0.3597, 0.9708], ["C", "8f", 0.1919, 0.0034, 0.5219], ["C", "8f", 0.2174, 0.4477, 0.3886], ["C", "8f", 0.2234, 0.0924, 0.9805], ["C", "8f", 0.247, 0.3421, 0.3593], ["H", "4e", 0, 0.0509, 0.25], ["H", "8f", 0.0375, 0.3657, 0.6513], ["H", "8f", 0.0978, 0.0451, 0.4856], ["H", "8f", 0.1194, 0.2857, 1.0041], ["H", "8f", 0.1515, 0.1294, 0.9115], ["H", "8f", 0.2162, 0.1468, 0.337], ["O", "8f", 0.1359, 0.2, 0.612], ["N", "4e", 0, 0.4471, 0.25]], "relaxed_in": "r²SCAN+rVV10", "starting_structure": "a measured one from the Crystallography Open Database"}, "values": {"electron_mass_mₑ": 5.3, "electron_masses_by_direction_mₑ": {"along b": 3.5, "at 8° from [101]": 5.1, "along [10−1]": 12}, "electron_density_of_states_mass_mₑ": 6.8, "effective_density_of_conduction_states_at_300_K_per_cm3": 4.4e+20, "conduction_bottom_at": "near k = (0.67, 0, 0.42)", "distance_to_the_next_conduction_band_eV": 0.0, "hole_mass_mₑ": 2.7, "hole_masses_by_direction_mₑ": {"along b": 1.8, "at 2° from [101]": 3.0, "at 6° from [10−1]": 3.9}, "hole_density_of_states_mass_mₑ": 2.5, "effective_density_of_valence_states_at_300_K_per_cm3": 9.8e+19, "valence_top_at": "Γ", "distance_to_the_next_valence_band_eV": 0.03}, "ground_state": {"method": "r²SCAN+rVV10", "program": "dft", "energy_above_hull_meV_per_atom": 202, "magnetic_order": "none"}, "notes_on_the_results": {"notes": ["The remaining notes are on the crystal's structure and ground state.", "Its volume ends 6% smaller than in the measured structure from which it began. The calculation leaves out thermal and zero-point expansion."]}, "run_times": {"this_property": ["r²SCAN+rVV10 single point with band energies, 6 runs (68 atoms, 18 k-points): from 8 s (bands at 32 k-points) to 93 s (bands at 320 k-points) on 16 vCPUs, summing to 3.9 min.", "BoltzTraP2, band interpolation and Boltzmann transport (68 atoms, 4 bands, 455 irreducible k-points): 4 s on 4 vCPUs (AMD EPYC).", "Together these used 62 vCPU-minutes."]}}